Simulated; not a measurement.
{"formula": "C16H11NO3", "space_group": "P-1", "property": "Bader charges", "method": {"name": "r²SCAN+rVV10, with Bader's analysis of the density", "program": "our DFT code", "known_error": "In our tests on over 100 crystals, our DFT code's and VASP's mean charges of an element differed by 0.01 e in the median, and by about 0.3 e at most, in perchlorates, where our DFT code's match a calculation with all the electrons."}, "notes": ["Sites are numbered by element in the order of the structure's list, and are given only where an element's atoms differ by 0.05 e or more.", "A Bader charge is not an oxidation state: in a salt it's usually smaller, and in an alloy it also counts how the atoms share the space.", "Our own script averages the atoms' charges, and gives any maximum of the density on a bond between two like atoms of a non-metal or metalloid to those atoms.", "The remaining notes are on the crystal's structure and ground state.", "In a crystal of molecules, the gap in r²SCAN+rVV10 was typically 35 to 45% narrower than by G₀W₀ in our tests."], "structure": {"cell": {"a": 6.977, "b": 8.485, "c": 10.198, "alpha": 92.15, "beta": 95.96, "gamma": 98.35}, "sites": [["C", "2i", 0.0001, 0.4426, 0.1983], ["C", "2i", 0.0865, 0.2418, 0.8214], ["C", "2i", 0.0832, 0.7168, 0.1382], ["C", "2i", 0.1233, 0.5598, 0.1447], ["C", "2i", 0.1684, 0.5131, 0.7569], ["C", "2i", 0.2125, 0.359, 0.7677], ["C", "2i", 0.1961, 0.8529, 0.5582], ["C", "2i", 0.2276, 0.7328, 0.4701], ["C", "2i", 0.2455, 0.8075, 0.0796], ["C", "2i", 0.3095, 0.0634, 0.2383], ["C", "2i", 0.3457, 0.9218, 0.6523], ["C", "2i", 0.3617, 0.9665, 0.1253], ["C", "2i", 0.3658, 0.6842, 0.0348], ["C", "2i", 0.4108, 0.6848, 0.4739], ["C", "2i", 0.4387, 0.2454, 0.4333], ["C", "2i", 0.4706, 0.1275, 0.3416], ["H", "2i", 0.0306, 0.3211, 0.2041], ["H", "2i", 0.0537, 0.8898, 0.557], ["H", "2i", 0.1175, 0.1216, 0.8331], ["H", "2i", 0.109, 0.675, 0.4001], ["H", "2i", 0.2689, 0.6025, 0.7162], ["H", "2i", 0.2957, 0.2824, 0.4283], ["H", "2i", 0.3467, 0.33, 0.7351], ["H", "2i", 0.3172, 1.0133, 0.7212], ["H", "2i", 0.3511, 0.4422, 0.0705], ["H", "2i", 0.4339, 0.5901, 0.4055], ["H", "2i", 0.5134, 0.9821, 0.1071], ["O", "2i", 0.1433, 0.0908, 0.2422], ["O", "2i", 0.2302, 0.9441, 0.0077], ["O", "2i", 0.4962, 0.2908, 0.0306], ["N", "2i", 0.2949, 0.5458, 0.0874]], "relaxed_in": "r²SCAN+rVV10", "starting_structure": "a measured one from the Crystallography Open Database"}, "values": {"mean_charges_e": {"C": 0.21, "H": 0.12, "O": -1.13, "N": -1.35}, "charges_of_unlike_sites_e": {"C1": -0.02, "C2": 0.0, "C3": -0.01, "C4": 0.34, "C5": -0.04, "C6": -0.04, "C7": -0.02, "C8": -0.04, "C9": 0.44, "C10": 1.05, "C11": -0.04, "C12": 0.38, "C13": 1.54, "C14": -0.04, "C15": -0.04, "C16": -0.04, "H1": 0.11, "H2": 0.08, "H3": 0.11, "H4": 0.08, "H5": 0.07, "H6": 0.08, "H7": 0.03, "H8": 0.05, "H9": 0.53, "H10": 0.05, "H11": 0.12, "O1": -1.18, "O2": -0.98, "O3": -1.24}, "mean_basin_volumes_Å3": {"C": 10.0, "H": 5.9, "O": 16.9, "N": 14.2}}, "ground_state": {"method": "r²SCAN+rVV10", "program": "our DFT code", "energy_above_hull_meV_per_atom": 256, "magnetic_order": "none"}, "notes_on_the_results": {"notes": ["The basins leave out 2% of the cell, where the density is under 0.001 electrons per bohr³."]}, "run_times": {"this_property": ["Our DFT code, r²SCAN+rVV10 single point with Bader charges (62 atoms, 72 k-points): 89 s on 16 vCPUs (Intel Xeon)."]}}